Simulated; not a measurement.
{"formula": "Ca3Ga3TaSi2O14", "space_group": "P321", "property": "the elastic constants, and the bulk, shear and Young's moduli", "method": {"name": "small strains, starting from the crystal as relaxed in revTPSS", "program": "VASP 6.6.1", "run_in": "revTPSS", "as_run": ["VASP strained the relaxed crystal, in revTPSS."], "in_general": "The cell is strained slightly along each independent direction, its atoms are relaxed, and the elastic constants are read from the stresses, in the ground state's own method and magnetic order. The moduli are Hill's means for a dense polycrystal at 0 K. They say how a perfect crystal gives at first, and nothing of when it yields or breaks. Our DFT code, VASP or ABINIT gives the forces and stresses, and our own scripts fit the constants to them. Outside our DFT code they also relax the atoms, and they correct VASP's stress for its cutoff."}, "notes": ["VASP strained the relaxed crystal, in revTPSS."], "values": {"bulk_modulus_in_GPa": 106, "shear_modulus_in_GPa": 36, "Young's_modulus_in_GPa": 97}, "structure": {"cell": {"a": 8.118, "c": 5.011}, "sites": [["Ca", "3e", 0.425, 0, 0], ["Ga", "3f", 0.748, 0, 0.5], ["Ta", "1a", 0, 0, 0], ["Si", "2d", "1/3", "2/3", 0.5514], ["O", "2d", "1/3", "2/3", 0.2305], ["O", "6g", 0.0802, 0.2248, 0.2362], ["O", "6g", 0.1552, 0.6798, 0.6925]], "relaxed_in": "revTPSS", "starting_structure": "a measured one from the Crystallography Open Database"}, "notes_on_the_results": {"notes": ["Elastic constants in GPa (atoms relaxed under strains of about 1%, x along a and y in the plane of a and b): C₁₁ = 149, C₁₂ = 74.5, C₁₃ = 75.5, C₃₃ = 218, C₄₄ = 27.1, C₁₄ = 0.5.", "A polycrystal, by Hill's mean: bulk modulus 106 GPa, shear modulus 36.0 GPa, Young's modulus 97.0 GPa, Poisson's ratio 0.35."]}, "run_times": {"this_calculation": ["The learned potential PET-OMat, finite-difference Hessian to precondition DFT's relaxation, 5 runs (23 atoms): 17 s each on 4 vCPUs (AMD EPYC), summing to 85 s.", "VASP, revTPSS relaxation in a fixed cell for the elastic constants, 5 runs (23 atoms, 72 k-points): from 5.0 min (2 steps) to 15 min (4 steps) on 16 vCPUs, summing to 53 min.", "Together these used 14 vCPU-hours."]}}